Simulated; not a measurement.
{"formula": "CuMn3Cr8S16", "space_group": "R3m", "property": "Bader charges", "method": {"name": "r²SCAN, with Bader's analysis of the density", "program": "our DFT code", "known_error": "In our tests on over 100 crystals, our DFT code's and VASP's mean charges of an element differed by 0.01 e in the median, and by about 0.3 e at most, in perchlorates, where our DFT code's match a calculation with all the electrons."}, "notes": ["Sites are numbered by element in the order of the structure's list, and are given only where an element's atoms differ by 0.05 e or more.", "A Bader charge is not an oxidation state: in a salt it's usually smaller, and in an alloy it also counts how the atoms share the space.", "Our own script averages the atoms' charges, and gives any maximum of the density on a bond between two like atoms of a non-metal or metalloid to those atoms.", "Electrons between the atoms, as in an electride, count as an atom's unless the density has a maximum there.", "The remaining notes are on the crystal's structure and ground state.", "Without a U, r²SCAN can turn an insulating sulfide or selenide with moments into a metal, as r²SCAN did GaV₄S₈ in our tests, though most such metals had no gap in HSE06 either.", "r²SCAN can give a metal moments that are too large, or that the real one lacks, and can choose the wrong order."], "caution": "The crystal's structure or ground state is in some doubt; see the notes after the results.", "structure": {"cell": {"a": 7.116, "c": 34.762}, "sites": [["Cu", "3a", 0, 0, 0.0001], ["Mn", "3a", 0, 0, 0.1248], ["Mn", "3a", 0, 0, 0.4997], ["Mn", "3a", 0, 0, 0.6247], ["Cr", "3a", 0, 0, 0.3141], ["Cr", "3a", 0, 0, 0.8121], ["Cr", "9b", 0.1655, 0.8345, 0.3943], ["Cr", "9b", 0.1654, 0.8346, 0.8969], ["S", "3a", 0, 0, 0.1933], ["S", "3a", 0, 0, 0.4314], ["S", "3a", 0, 0, 0.6922], ["S", "3a", 0, 0, 0.9339], ["S", "9b", 0.1524, 0.8476, 0.7685], ["S", "9b", 0.1523, 0.8477, 0.2696], ["S", "9b", 0.1768, 0.8232, 0.0219], ["S", "9b", 0.1811, 0.8189, 0.5229]], "relaxed_in": "r²SCAN", "starting_structure": "a calculated one from the Materials Project"}, "values": {"mean_charges_e": {"Cu": 0.63, "Mn": 1.26, "Cr": 1.41, "S": -0.98}, "charges_of_unlike_sites_e": {"S1": -1.01, "S2": -1.01, "S3": -0.99, "S4": -0.91, "S5": -1.0, "S6": -1.0, "S7": -0.92, "S8": -1.01}, "mean_basin_volumes_Å3": {"Cu": 14.1, "Mn": 13.7, "Cr": 9.7, "S": 23.4}}, "ground_state": {"method": "r²SCAN", "program": "our DFT code", "energy_above_hull_meV_per_atom": 5, "magnetic_order": "ferromagnetic", "kind_of_order_is_decided_in_this_method": false}, "notes_on_the_results": {"notes": ["The remaining notes are on the crystal's structure and ground state.", "The magnetic order is undecided, since the lowest states are too close to rank with confidence.", "The Mn ions lie on a symmetry axis and, by a rough count from the net moment, may have their d level partly filled, and no run started from a Jahn–Teller distortion that alternates from ion to ion. So r²SCAN could have missed a gap that needs such a distortion, or an order of the orbitals or charges.", "The ground state's Fermi level lies about 0.2 eV below a gap of about 1.0 eV, with 1 hole between them for every 28 atoms."]}, "run_times": {"this_property": ["Our DFT code, r²SCAN single point with Bader charges (28 atoms, 196 k-points, spin-polarised): 2.2 min on 16 vCPUs (AMD EPYC)."]}}